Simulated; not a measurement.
{"formula": "Hf2NbB2", "space_group": "P4/mbm", "property": "optical response and colour of a metal", "method": {"name": "r²SCAN", "program": "dft", "known_error": "In our tests on 21 metals, its reflectance near 633 nm missed the measured one by 4 percentage points in the median, but by 19 to 28 in copper, TiN and AuAl₂, and in an earlier test by 38 in VN."}, "notes": ["The spectrum is that of independent particles, without local fields or spin–orbit coupling. The free electrons' damping isn't calculated, but taken as 0.1 eV. The transitions between bands are smeared by 0.1 eV, and their lifetimes, which would smooth peaks and dips, are left out.", "A reflectance is a flat surface's at normal incidence, and the colour is that of its mirror reflection in daylight. They and ε are means over polarisations. The film is free-standing and has that mean ε, and the sunlight is AM1.5G. The sphere is far smaller than the wavelength, and a value for a range is a mean over photon energy.", "The lowest plasmon is taken as the first energy at which ε₁ rises through zero with an ε₂ under 2, or under 5 if that zero is sharp. The strongest peak of energy loss can lie far higher. Over 8 eV ε₁ often grazes zero, so the plasmon can be many eV wide, and another zero could have counted. Its energy hasn't been tested against measurement."], "structure": {"cell": {"a": 6.389, "c": 3.405}, "sites": [["Hf", "4g", 0.1826, 0.6826, 0], ["Nb", "2b", 0, 0, 0.5], ["B", "4h", 0.3984, 0.8984, 0.5]], "relaxed_in": "r²SCAN", "starting_structure": "a calculated one from the Alexandria database"}, "values": {"unscreened_plasma_energy_of_free_electrons_eV": 4.78, "least_unscreened_plasma_energy_over_polarisations_eV": 4.3, "polarisation_of_plasmon_and_onset": "along c", "lowest_plasmon_eV": 21.06, "interband_onset_eV": null, "reflectance_percent": {"450 nm": 43, "550 nm": 47, "633 nm": 52, "650 nm": 54}, "permittivity_at_633_nm": {"ε1": -3.4, "ε2": 13}, "interband_ε2": {"0.5 eV": 63, "0.75 eV": 43, "1 eV": 38, "1.25 eV": 34, "1.5 eV": 20, "2 eV": 12, "3 eV": 12, "5 eV": 9.6}, "plasmonic_quality_−ε1/ε2_at_633_nm": 0.27, "colour_CIELAB": {"L*": 74, "a*": 3, "b*": 5, "C*": 6}, "sunlight_absorbed_by_an_opaque_piece_percent": 40, "daylight_through_a_10_nm_film_percent": 35, "width_of_hyperbolic_range_eV": 0.0, "absorption_of_a_small_sphere_in_water_um2_per_um3": {"400 to 700 nm": 18, "700 to 1350 nm": 5.3}, "mean_interband_ε2_from_800_to_2500_nm": 38}, "ground_state": {"method": "r²SCAN", "program": "dft", "energy_above_hull_meV_per_atom": 97, "magnetic_order": "none"}, "notes_on_the_results": {"notes": ["The free electrons' plasma energy is 4.78 eV (4.3 across c and 5.6 along c). The plasmon is given for light polarised along c, where the crystal conducts best. That polarisation's ε₁ first rises through zero at 2.53 eV, but with an ε₂ of 8.9 that is too damped to count as a plasmon. The lowest zero that is sharp, or has little loss, is the plasmon at 21.06 eV.", "For light polarised along c, the ε₂ of the transitions between bands is already over 1 at 0.3 eV, the lowest energy that is looked at, so no onset is given. A clear window, in which it stays under 1 just above the plasmon, is looked for only where the plasmon lies under 5 eV.", "At 633 nm, by axis, ε is −1.2 + 12i across c and −7.9 + 14i along c. Depending on the polarisation, it reflects 48% across c and 62% along c, a contrast of 14 points.", "The absorption of a small sphere of it in water has no strong, clear peak between 0.5 and 5 eV, but rises to 46 μm² per μm³ by 5 eV. The sphere's plasmon needs ε₁ near −3.5 and a small ε₂.", "From 2.03 eV to 2.53 eV, ε₁ is negative for one polarisation and positive for another, and that is the widest of several such stretches. But to count as hyperbolic it has to be larger in size than ε₂ in both, and no such range is 0.05 eV wide. Within that stretch it comes nearest at 2.40 eV, where ε is 2.8 + 13i across c and −2.1 + 8.9i along c."]}, "run_times": {"this_property": ["r²SCAN single point with independent-particle optics (10 atoms, 448 k-points, 112-point k-mesh for the optics, 148 bands, k·p interpolation between the k-points): 1.7 min on 4 vCPUs (Intel Xeon)."]}}